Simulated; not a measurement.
{"formula": "Li2SrTiS4", "space_group": "I-42m", "property": "effective masses", "method": {"name": "r²SCAN without spin–orbit coupling or phonons, as the bare bands' conductivity masses, averaged over each edge's carriers at 300 K", "program": "The DFT code and BoltzTraP2 26.3.1", "known_error": "In our tests against HSE06 with spin–orbit coupling, r²SCAN's mean masses were 8% off for the electrons of 12 semiconductors and 13% off for the holes of nine, which were mostly too light."}, "notes": ["A carrier's mass is the harmonic mean over directions.", "The distance to the next band is the least at one k-point, among the states within 0.1 eV of the edge.", "Coordinates of k are in the reciprocal axes of the conventional cell.", "The remaining notes are on the crystal's structure and ground state.", "The gap in r²SCAN is typically 20 to 30% too narrow, by our tests."], "values": {"electron_mass_mₑ": 3.0, "electron_masses_by_direction_mₑ": {"in the ab plane": 2.6, "along c": 4.2}, "electron_density_of_states_mass_mₑ": 3.4, "effective_density_of_conduction_states_at_300_K_per_cm3": 1.6e+20, "conduction_bottom_at": "zone-boundary point k = (0, 0, 1)", "distance_to_the_next_conduction_band_eV": 0.09, "hole_mass_mₑ": 0.98, "hole_masses_by_direction_mₑ": {"in the ab plane": 1.0, "along c": 0.92}, "hole_density_of_states_mass_mₑ": 0.92, "effective_density_of_valence_states_at_300_K_per_cm3": 2.2e+19, "valence_top_at": "zone-boundary point k = (0, 0, 1)", "distance_to_the_next_valence_band_eV": 0.38}, "structure": {"cell": {"a": 6.612, "c": 7.897}, "sites": [["Li", "4d", 0, 0.5, 0.25], ["Sr", "2a", 0, 0, 0], ["Ti", "2b", 0, 0, 0.5], ["S", "8i", 0.1995, 0.1995, 0.337]], "relaxed_in": "r²SCAN", "starting_structure": "a calculated one from the Alexandria database"}, "ground_state": {"method": "r²SCAN", "program": "dft", "energy_above_hull_meV_per_atom": 38, "magnetic_order": "none"}, "run_times": {"this_property": ["r²SCAN single point with band energies, 3 runs (8 atoms, 75 k-points): from 11 s (bands at 69 k-points) to 26 s (bands at 151 k-points) on 4 vCPUs (Intel Xeon), summing to 49 s.", "r²SCAN single point with band energies, 2 runs (8 atoms, 75 k-points, bands at 320 k-points): 10 to 18 s each on 16 vCPUs (Intel Xeon).", "BoltzTraP2, band interpolation and Boltzmann transport (8 atoms, 5 bands, 236 irreducible k-points): 7 s on 4 vCPUs (AMD EPYC).", "Together these used 11 vCPU-minutes."]}}